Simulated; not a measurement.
{"property": "adsorption energy", "adsorbate": "AsH3", "adsorbate_name": "arsine", "adsorbate_formula": "H3As", "surface": "a free monolayer of WSe₂", "series": ["Adsorption of the hydrides of Ge, As, Se and Br on a free monolayer of WSe₂, changing the element", "Adsorption of the hydrides of group 15 on a free monolayer of WSe₂, changing the element", "Adsorption of AsH3 on layered materials, changing the material"], "definition": "The energy of the slab with one adsorbate, less those of the relaxed clean slab and the free adsorbate, so that a negative one means binding. It has no zero-point, thermal or spin–orbit term.", "method": "Plane-wave PAW DFT, with a dipole correction and Gaussian smearing of 0.01 eV, extrapolated to none. r²SCAN+rVV10 relaxed the slabs at a cutoff of 570 eV with a shifted 2×2 mesh. rev-vdW-DF2, RPBE-D3, HSE06-D3 and ωB97M-V are self-consistent single points on those structures, at 510 eV (570 for ωB97M-V). D3 is the dftd3 library's, with zero damping for RPBE and Becke–Johnson damping for HSE06. The free adsorbate is in a box, at Γ. The DFT code's cutoffs are the middle of a smooth edge, and its single points have its search for lower electronic states. The slab's runs have no spin, and that with the adsorbate was tested for a magnetic state.", "slab": "The sheet has the bulk crystal's lattice, and one atom is held so that it can't drift. Its cell has 32 Se and 16 W, and one adsorbate on one side, which is 0.66 per nm².", "search": "The learned potential PET-MAD with D3 proposed poses from 80 starts and 48 further moves. DFT took a few steps in 10 trials, and went on to relax 4. The search was for the whole molecule, and didn't look for its reactions, whose products may lie much lower. Starts were put in contact, so a barrier may lie between the gas and a structure here.", "known_errors": "Against 9 measured energies of hydrocarbons, N₂ and CO on graphite or graphene, r²SCAN+rVV10 passed our check. It missed them by 0.01 eV on average (3% of their mean), and changes between like cases by 0.02 eV (7%). The other methods' errors in the energies were 6% in rev-vdW-DF2 and 6% in RPBE-D3. None of those adsorbates had As, so this case counts as unchecked. In 76 adsorptions of molecules on silicon and, less often, its oxide and nitride, mostly weak ones, the mean differences from our values corrected to CCSD(T) were 8% (0.05 eV) for r²SCAN+rVV10, 10% for rev-vdW-DF2, 12% for ωB97M-V, 15% for RPBE-D3 and 17% for HSE06-D3. In 70 random cases, two searches that were at least as thorough as this one differed by over 0.05 eV in five (by up to 1.2 eV, or about 50%), and in a sixth only one of them found a minimum with the molecule whole. So a lower structure is missed in a few per cent or more. In 25 cases, 1.3 to 2 times the area moved the energy by 0.02 eV on average (1%), and 0.19 at most. In 27 cases on nine crystalline faces, a slab half as thick again moved it by 0.01 eV on average (1%) and 0.08 at most, but on rutile TiO₂(110) the thickness moved it by up to 0.3 eV (12%).", "adsorption_energy_eV": {"r²SCAN+rVV10": -0.19, "rev-vdW-DF2": -0.18, "RPBE-D3": -0.25, "HSE06-D3": -0.35, "ωB97M-V": -0.23}, "agreement": "The 5 functionals agree on the sign. They span 0.17 eV, or 89% of r²SCAN+rVV10's value.", "in_r²SCAN+rVV10": {"geometry": {"about": "A bond here is a distance within 0.4 Å of the sum of two covalent radii, or 0.3 Å with H.", "binding": "No atom of it is within bonding distance of the surface, and it has no ordinary hydrogen bond.", "pair_that_comes_nearest_to_a_bond_ang": {"adsorbate As to surface Se": 3.63}, "height_of_its_lowest_As_over_the_outermost_Se_ang": 3.38, "its_most_changed_bonds_free_and_adsorbed_ang": {"As–H": [[1.516, 1.519], [1.516, 1.517], [1.516, 1.517]]}, "largest_move_in_the_slab_but_for_H_ang": {"Se": 0.01}, "shortest_distance_to_its_periodic_images_ang": 11.3}, "parts_of_the_energy_eV": {"straining_the_slab": 0.0, "straining_the_adsorbate": 0.0, "joining_the_two_in_those_shapes": -0.19}, "rVV10's_term_within_the_whole_eV": -0.13, "bader_charges_e": {"net_on_the_adsorbate's_atoms": 0.0}, "dipole_of_the_free_adsorbate_debye": 0.24, "shift_of_the_vacuum_level_on_adsorption_eV": -0.04, "vibrations": {"about": "Harmonic and unscaled. The slab is fixed. Modes against the surface are rough, and those under 100 cm⁻¹ aren't listed.", "free_per_cm": [2204, 2204, 2187, 1021, 1020, 929], "adsorbed_per_cm": [2196, 2190, 2171, 1012, 1011, 921, 142, 130], "change_of_zero_point_energy_on_adsorption_eV": 0.02}, "structure": {"about": "In Å, from the slab's nearest atom, with z along the outward normal.", "cell_ang": [[13.2, 0.0, 0.0], [-6.6, 11.431, 0.0], [0.0, 0.0, 20.0]], "adsorbate": ["As -0.24 -1.28 3.39", "H -0.61 -1.38 4.86", "H 0.34 0.11 3.57", "H -1.60 -0.71 3.03"], "nearest_atoms_of_the_slab": ["Se 0.00 0.00 0.00", "Se -3.30 0.00 0.01", "Se -1.65 -2.86 0.01", "Se 1.65 -2.86 0.01", "Se 3.30 0.00 0.01", "Se -1.65 2.85 0.01", "Se 1.65 2.85 0.01", "W -1.65 0.95 -1.66", "Se -4.95 -2.86 0.01", "W 0.00 -1.91 -1.66"]}}, "orbital_levels_from_the_vacuum_eV": {"about": "A thin slab's edges differ from a thick crystal's, and may be those of either face. An empty level within 1.2 eV of the vacuum is left out.", "r²SCAN+rVV10": {"clean_slab_over_the_whole_zone": {"highest_filled": -5.35, "lowest_empty": -3.65}, "free_adsorbate": {"highest_filled": -7.06}, "clean_slab_on_the_mesh": {"highest_filled": -5.4, "lowest_empty": -3.58}, "with_the_adsorbate_on_the_mesh": {"highest_filled": -5.36, "lowest_empty": -3.53, "shares_of_those_on_the_adsorbate": [0.0, 0.0]}}, "HSE06": {"clean_slab_over_the_whole_zone": {"highest_filled": -5.48, "lowest_empty": -3.44}, "free_adsorbate": {"highest_filled": -7.54}, "clean_slab_on_the_mesh": {"highest_filled": -5.54, "lowest_empty": -3.36}, "with_the_adsorbate_on_the_mesh": {"highest_filled": -5.51, "lowest_empty": -3.33, "shares_of_those_on_the_adsorbate": [0.0, 0.0]}}}, "runs_below": "They are those on the slab with its adsorbate, and any that ran out of memory. The references' had like inputs, and are left out with their warnings. The first steps were stopped after six on purpose, which the DFT code can call a failure.", "run_times": ["search for poses with the learned potential PET-MAD-S 1.6.0 and D3 (52 atoms): 373 s on 16 vCPUs (AMD EPYC).", "r²SCAN+rVV10 first steps from several poses in the DFT code, 3 runs (52 atoms): 957 to 1,159 s each on 8 vCPUs (Intel Xeon).", "r²SCAN+rVV10 relaxation, 3 runs (52 atoms): 72 to 125 s each on 8 vCPUs (Intel Xeon).", "r²SCAN+rVV10 forces at displaced structures, for vibrations, in the DFT code (52 atoms): 2,214 s on 8 vCPUs (Intel Xeon).", "r²SCAN+rVV10 single point, 2 runs (52 atoms): 929 to 1,329 s each on 8 vCPUs (Intel Xeon).", "rev-vdW-DF2 and RPBE single points (52 atoms): 170 s on 8 vCPUs (Intel Xeon).", "run in the DFT code that needed more memory, 2 runs: 638 to 1,359 s each on 8 vCPUs (AMD EPYC).", "HSE06 single point (52 atoms): 488 s on 16 vCPUs (AMD EPYC).", "ωB97M-V single point (52 atoms): 4,657 s on 16 vCPUs (Intel Xeon)."]}